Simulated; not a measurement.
{"formula": "Nb5Mo5Si6", "space_group": "Cm", "property": "orbital make-up of the electronic states", "method": {"name": "r²SCAN, with Löwdin's projections of the states", "program": "our DFT code", "known_error": "In our tests on 61 crystals, our DFT code and VASP agreed within 0.05 eV on a centre and 1 point on a share nine times in ten, but another choice of orbitals often changes a share by 10 to 60% of itself, and typically moves a centre by 0.1 eV, or by 0.3 for an early metal's d and 0.7 for a metal's p."}, "notes": ["Our DFT code projects the states on free atoms' orbitals, made orthogonal by Löwdin's method, and our own script averages over energy, so counts and shares are approximate.", "A shell's centre is the mean energy of the middle 80% of its filled states, over all its element's atoms, and its marks are the means around their 10% and 90% points. Its count includes its share of the bonds, so a formally empty shell has one too.", "Energies are from the Fermi level, and states are counted down to −17 eV. A shell may have gaps between its marks, so its centre is a mean and needn't be a level. Weight in a distant band can pull a mark far out, and the centre too.", "Densities of states are of both spins, and are converged to about 5%, except beside narrow peaks and in dips. Those at the Fermi level are averaged over about 0.1 eV, so beside a steep edge they take in its tail.", "The rest of the states lies in shells that aren't named, such as most elements' outer s, or in no orbital, as between the atoms. Most metals' empty p shells aren't projected on, so their neighbours' counts and shares take in part of that weight."], "values": {"filled_shells": {"Nb 4d": {"electrons_per_atom": 4.4, "centre_eV": -2.7, "lower_mark_eV": -6.1, "upper_mark_eV": -0.7}, "Mo 4d": {"electrons_per_atom": 5.4, "centre_eV": -2.68, "lower_mark_eV": -5.8, "upper_mark_eV": -0.6}, "Si 3p": {"electrons_per_atom": 2.8, "centre_eV": -3.99, "lower_mark_eV": -6.5, "upper_mark_eV": -1.8}}, "states_at_the_fermi_level_per_eV_per_atom": 0.57, "mean_states_per_eV_per_atom_in_ranges_from_the_fermi_level": {"−1.5 to 0 eV": 0.61, "−0.3 to 0 eV": 0.58, "0 to 0.3 eV": 0.53, "0 to 1.5 eV": 0.69}, "shares_at_the_fermi_level_percent": {"Mo 4d": 49, "Nb 4d": 36, "Si 3p": 8, "the rest": 7}, "states_at_the_fermi_level_per_eV_per_atom_of_its_element": {"Nb 4d": 0.66, "Mo 4d": 0.9, "Si 3p": 0.12}}, "structure": {"cell": {"a": 13.852, "b": 5.01, "c": 9.787, "beta": 134.79}, "sites": [["Nb", "2a", 0, 0, 0], ["Nb", "2a", 0.1545, 0, 0.7058], ["Nb", "2a", 0.5006, 0, 0.5542], ["Nb", "4b", 0.0769, 0.2497, 0.3525], ["Mo", "2a", 0.2984, 0, 0.147], ["Mo", "2a", 0.3567, 0, 0.7027], ["Mo", "2a", 0.6521, 0, 0.1514], ["Mo", "2a", 0.7992, 0, 0.9983], ["Mo", "2a", 0.8574, 0, 0.5604], ["Si", "2a", 0.2445, 0, 0.3497], ["Si", "2a", 0.4116, 0, 0.0173], ["Si", "2a", 0.7443, 0, 0.6867], ["Si", "2a", 0.9047, 0, 0.3493], ["Si", "4b", 0.0794, 0.2519, 0.857]], "relaxed_in": "r²SCAN", "starting_structure": "a calculated one from the Materials Project"}, "ground_state": {"method": "r²SCAN", "program": "our DFT code", "energy_above_hull_meV_per_atom": 60, "magnetic_order": "none"}, "notes_on_the_results": {"notes": ["Within 1.5 eV of the Fermi level the density of states, per eV and atom and averaged over about 0.1 eV, is highest (0.83) at +1.45 eV. Within 1.5 eV of the Fermi level it is lowest (0.51) at −0.40 eV."]}, "run_times": {"this_property": ["Our DFT code, r²SCAN single point with density of states (16 atoms, 8×8×8 k-mesh, 15×15×15 k-mesh for the density of states): 4.0 min on 16 vCPUs (AMD EPYC)."]}}